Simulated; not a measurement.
{"formula": "SnGeS3", "space_group": "P2_1/c", "property": "relaxed structure and ground state", "method": {"name": "r²SCAN", "program": "dft", "spin_orbit_shift_from": {"band gap": "r²SCAN+SOC", "formation energy": "r²SCAN+SOC"}, "in_general": "The crystal is relaxed with density functional theory in a plane-wave PAW code, using r²SCAN, a meta-GGA functional, with spin. DFT starts from a learned potential's guess (PET-MAD or PET-OMat) where that lies near the starting structure, and from the starting structure too where the guess goes far. A few collinear magnetic orders are tried wherever a moment survives, and the relaxation keeps the starting symmetry unless such an order lowers it. All this is at 0 K, for perfectly ordered crystals, without zero-point energy, spin–orbit coupling, a Hubbard U or long-range dispersion forces."}, "values": {"volume_Å3_per_atom": 26.71, "density_g_per_cm3": 3.58, "formation_energy_eV_per_atom": -0.446, "cohesive_energy_eV_per_atom": 3.65, "band_gap_eV": 1.97, "least_direct_gap_eV": 1.97, "formation_energy_with_spin_orbit_eV_per_atom": -0.441, "band_gap_with_spin_orbit_eV": 1.96, "magnetic_order": "none"}, "structure": {"cell": {"a": 7.556, "b": 10.739, "c": 6.848, "beta": 106.01}, "sites": [["Sn", "4e", 0.1295, 0.0602, 0.2834], ["Ge", "4e", 0.3027, 0.7204, 0.4859], ["S", "4e", 0.0517, 0.6656, 0.9034], ["S", "4e", 0.2119, 0.5243, 0.4275], ["S", "4e", 0.5048, 0.231, 0.6997]], "relaxed_in": "r²SCAN", "starting_structure": "a measured one from the Crystallography Open Database", "before_relaxation": {"space_group": "P2_1/c", "cell": {"a": 7.27, "b": 10.197, "c": 6.846, "beta": 105.34}, "sites": [["Sn", "4e", 0.1247, 0.0815, 0.2738], ["Ge", "4e", 0.3189, 0.7084, 0.4967], ["S", "4e", 0.0519, 0.6783, 0.9191], ["S", "4e", 0.2241, 0.5054, 0.4132], ["S", "4e", 0.4874, 0.2158, 0.6856]]}}, "measured": ["Measured at an unlisted temperature: a = 7.270 Å, b = 10.197 Å, c = 6.846 Å and β = 105.34° (Sejkora et al., European Journal of Mineralogy, 2001; COD 9005509). The relaxed volume is 9.1% larger. In the measured cell, the relaxed fractional coordinates put every atom within 0.25 Å of its measured place."], "notes_on_the_results": {"notes": ["Relaxed SnGeS₃: space group P2_1/c, 20 atoms in the primitive cell, 26.71 Å³ per atom, 3.58 g/cm³", "Neighbours: Sn has 4 S at 2.61 to 3.06 Å [SnS₄, all to one side, with angles of 77 to 166°; 1 more S at 3.35 Å]. Ge has 4 S (1 at 2.20, 1 at 2.22 and 2 at 2.24 Å) [GeS₄ tetrahedron, angles 101 to 120°]. S1 has 1 Ge at 2.20 Å and 2 Sn at 2.68 and 3.06 Å. S2 has 1 Ge at 2.22 Å and 2 Sn at 2.61 and 2.83 Å. S3 has 2 Ge at 2.24 Å (102° apart). The shortest Ge–Ge distance is 3.48 Å and Sn–Ge 3.70 Å.", "The strongest bonds, judged by their lengths, form layers, and the shortest contact between those is Sn–S at 3.78 Å.", "DFT ends in this structure both from the starting structure and from a learned potential's guess.", "Formation energy: −0.446 eV per atom, from grey Sn (space group Fd-3m), Ge (space group Fd-3m) and orthorhombic S₈ (space group Fddd).", "Magnetism: no moments survive from a start with parallel spins.", "Band gap (r²SCAN): 1.97 eV, direct, at the zone-boundary point k = (0.5, 0, 0). The conduction bands are as low at a point near k = (0.2, 0, −0.13), to within 0.01 eV. Here k is in the reciprocal axes of the conventional cell.", "Band gap in r²SCAN, with spin–orbit coupling: 1.96 eV, against 1.97 eV without it. With it the gap is direct, or nearly so.", "In r²SCAN the coupling raises the formation energy by 0.005 eV per atom, to −0.441."]}, "run_times": {"this_calculation": ["r²SCAN single point, 3 runs (20 atoms): from 7 s (12 k-points) to 16 s (20 k-points, spin-polarised) on 4 vCPUs (AMD EPYC), summing to 39 s.", "r²SCAN relaxation, 4 runs (20 atoms): from 6 s (12 k-points, 6 steps) to 16 s (12 k-points, 10 steps) on 16 vCPUs, summing to 44 s.", "r²SCAN single point with band energies, 2 runs (20 atoms, 20 k-points): 6 s (bands at 29 k-points) and 10 s (bands at 69 k-points) on 16 vCPUs (AMD EPYC).", "r²SCAN+SOC single point with band energies (20 atoms, 12 k-points, bands at 14 k-points): 16 s on 16 vCPUs (AMD EPYC).", "Together these used 23 vCPU-minutes."]}}